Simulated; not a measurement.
{"formula": "SmCoB5O10", "space_group": "P2_1/c", "property": "band gap and magnetic moments under pressure", "method": {"name": "r²SCAN+U (U = 2.3 eV on Co), from cells of slightly less and more volume with the shape and atoms relaxed, at 0 K", "program": "our DFT code", "known_error": "In our tests of r²SCAN on nine mostly stiff crystals without moments, the gap's dE/d ln V was on average 1.0 eV from the measured one and its dE/dP 7 meV per GPa, though a soft crystal's error per GPa can be many times that, and those tests say nothing of a magnet's slopes; none of those tests used our PAW files with 4f in the core."}, "notes": ["With 4f held in the core, the band edges are those of the other electrons, and the real crystal may have a 4f level between them.", "The remaining notes are on the crystal's structure and ground state.", "Sm is calculated as trivalent, with its 4f electrons held in the core, so their moment and levels are left out. Its PAW file is pslibrary's, regenerated with an added f projector that was set by agreement with VASP.", "Sm's empty 4f level may really lie below the conduction band, and narrow the gap.", "In our tests on oxides, the gap in r²SCAN with a U missed measured ones by 0.5 eV on average, and was about as often too wide as too narrow.", "r²SCAN+U can choose the wrong magnetic order, or give one to a crystal that really has none."], "caution": "The crystal's structure or ground state is in some doubt; see the notes after the results.", "values": {"gap_slope_with_pressure_meV_per_GPa": -7.6, "gap_slope_with_log_volume_eV": 1.21, "least_direct_gap_slope_with_log_volume_eV": 1.14, "log_moment_slope_with_log_volume": -0.01, "hydrostatic_bulk_modulus_GPa": 160}, "structure": {"cell": {"a": 8.628, "b": 7.606, "c": 12.416, "beta": 130.79}, "sites": [["Sm", "4e", 0.0531, 0.1863, 0.2359], ["Co", "4e", 0.4709, 0.5912, 0.8727], ["B", "4e", 0.0903, 0.6727, 0.6074], ["B", "4e", 0.1545, 0.596, 0.0002], ["B", "4e", 0.2725, 0.0332, 0.0526], ["B", "4e", 0.3489, 0.5788, 0.2622], ["B", "4e", 0.4819, 0.1862, 0.913], ["O", "4e", 0.0273, 0.7243, 0.9857], ["O", "4e", 0.0894, 0.1077, 0.9147], ["O", "4e", 0.1161, 0.5449, 0.8814], ["O", "4e", 0.207, 0.716, 0.2368], ["O", "4e", 0.2273, 0.5232, 0.6442], ["O", "4e", 0.3159, 0.5342, 0.1321], ["O", "4e", 0.3185, 0.085, 0.8081], ["O", "4e", 0.3225, 0.6269, 0.5091], ["O", "4e", 0.428, 0.1526, 0.4288], ["O", "4e", 0.4463, 0.1506, 0.1312]], "relaxed_in": "r²SCAN+U (U = 2.3 eV on Co)", "starting_structure": "a measured one from the Crystallography Open Database"}, "ground_state": {"method": "r²SCAN+U", "program": "our DFT code", "energy_above_hull_meV_per_atom": 0, "band_gap_eV": 3.9, "magnetic_order_without_4f_moments": "ferromagnetic", "kind_of_order_is_decided_in_this_method": false}, "notes_on_the_results": {"notes": ["With 2% less and more volume (steps of 0.02 in ln V), and the shape and atoms relaxed, in the same magnetic order, the pressure changes by +3.34 and −3.07 GPa, which is a bulk modulus of 160 GPa. Each 1% of volume changes a by 0.51%, b by 0.31% and c by 0.47%, and the angles too.", "The r²SCAN+U gap changes by −27 meV when squeezed and by +21 meV when stretched, so dE/d ln V is 1.21 eV and dE/dP is −7.6 meV per GPa.", "The least direct gap changes by −25 meV when squeezed and by +20 meV when stretched, so its dE/d ln V is 1.14 eV and its dE/dP is −7.1 meV per GPa.", "The integral of the spin density's size, which is 0.18 μB per atom, changes by +0.02% when squeezed and by −0.02% when stretched, so d ln m/d ln V is −0.01. The net moment doesn't change.", "The remaining notes are on the crystal's structure and ground state.", "The magnetic order is undecided, since the lowest states are too close to rank with confidence."]}, "run_times": {"this_property": ["Our DFT code, r²SCAN+U relaxation in a fixed cell, 7 runs (68 atoms, 75 k-points, spin-polarised): from 2.4 min (3 steps) to 7.9 min (5 steps) on 16 vCPUs (Intel Xeon), summing to 35 min.", "Our DFT code, r²SCAN+U single point with band energies, 3 runs (68 atoms, 75 k-points, bands at 49 k-points, spin-polarised): 1.9 to 2.6 min each on 16 vCPUs (Intel Xeon), summing to 7.0 min.", "Together these used 11 vCPU-hours."]}}